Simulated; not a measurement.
{"property": "capture of carriers at a defect's level", "host": "β-Si₃N₄", "formula": "Si3N4", "space_group": "P6_3/m", "defect": "vanadium (V, which isn't a vacancy) on a site of Si", "symbol": "V_Si", "level": "(0/-1)", "series": ["Capture at the levels of V_Si in β-Si₃N₄", "Capture at the (0/-1) level of V_Si in β-Si₃N₄, alone and with a neighbouring defect", "Capture at the (0/-1) level of defects on a site of Si in β-Si₃N₄", "Capture at the (0/-1) level of V on a cation's site, in several hosts"], "method": "Every value is calculated by DFT, and not measured, in our plane-wave PAW DFT code. Each is under its method's name: the screened hybrid HSE06; DD-r²SCAN, which is r²SCAN with a share of 1/ε∞ = 0.248 of unscreened exact exchange; the middle-range hybrid HISS; or plain r²SCAN, whose gap is too narrow. The cell has 168 sites, on r²SCAN's lattice, with one mean-value k-point and smooth cutoffs centred on 480 eV (HSE06 and HISS) and 510 eV (DD-r²SCAN and r²SCAN). Each charge's start came from a search of many sites, shapes and spins in r²SCAN and HSE06. HSE06 relaxed those starts. To find two states that a downhill path joins, one charge's structure is then given the other charge and relaxed. Each method relaxed both states at those spins, and followed each along the line through the minima, with closed shells kept unpolarised. Lower electronic states were searched for at both minima's structures, and not at the other points. The points take a looser SCF tolerance than the default, which moved a test's energy by under 0.2 meV. Where the carrier leaves its orbital on the defect, the difference of the two curves is extended as a straight line. Levels have Kumagai and Oba's correction (Phys. Rev. B 89, 195205), and count from that method's own band edges. The ions beyond the cell are added, as a second vibration that a point charge displaces, to the relaxation energies, Huang–Rhys factors, light, barriers and cross-sections. Cross-sections follow Alkauskas, Yan and Van de Walle (Phys. Rev. B 90, 075202), on each method's anharmonic curves. All take HSE06's electron–phonon coupling with the bands within 26 meV of the edge, uncorrected for the cell's charge, and a point charge's Sommerfeld factor at HSE06's harmonic mean mass. That analysis is by our own code. There is no spin–orbit coupling, dispersion term, vibrational entropy or narrowing of the gap by vibrations.", "lab_check": {"result": "This kind missed most of the marks that were set before it was compared with measurements. Only its levels passed. The figures are HSE06's, mostly for Si, Ge and GaN, and no gate oxide or silicon nitride was checked.", "levels": "Passed in HSE06 and DD-r²SCAN, and missed in the other two. 55 of 57 were found, and missed by 0.13 eV on average (10% of the gap), and by up to 0.67. DD-r²SCAN's missed by 0.13, HISS's by 0.18 and r²SCAN's by 0.28. Differences within a host missed by 0.14 eV, which is 90% of their mean size, though those over 0.2 eV had the right sign in 93% of pairs. The only three in oxides (Ga₂O₃ and ZnO) were all about 0.4 eV too shallow (34 to 71% of their depth). HSE06's gaps of GaN and AlN are 8% too narrow, and the other hybrids' 5 to 16% too wide. Oxides' gaps may be further off.", "relaxation_energies": "Missed. 20 were too large by 0.17 eV on average (53% of the measured mean), as an offset and not a factor, and the other hybrids' were larger still. In GaN about 0.07 eV of that comes from how the measured ones are defined. Changes within a host were good to 28%, and those over 0.1 eV had the right sign in 96% of pairs. Ten phonon energies were 37% too low, largely as they leave out the ions beyond the cell.", "light": "Missed. All 16 energies were too low, by 0.45 eV on average (17%; DD-r²SCAN's missed by 12% and HISS's by 11%) and by up to 1.3 in ZnO, though changes over 0.2 eV within a host all had the right sign. Ten widths in GaN were within 11% on average, but their order was unreliable.", "cross_sections": "Missed badly. 30 of 44 got a value. The 16 that release under three times their relaxation energy were off by a median factor of 10, and by up to 10⁵. The other 14 were off by a median factor of about 6,000, and by up to 10¹⁰ or more, nearly all too low, as were all 7 at attractive centres.", "barriers": "Missed. The cross-sections' own had a value for only 11, which missed by 0.02 eV on average, or as much as their size. Of the 16 classical barriers on the curves, 8 were under 0.1 eV, and the rest were 0.12 to 2.3 eV. So a high barrier or a small cross-section here doesn't show that the real capture is slow."}, "known_error": "A random sample, of 69 levels of 25 defects, was repeated in HSE06 in a cell about twice as large, at one k-point. In gaps over 2 eV the levels moved by 0.3% of the gap on average, the relaxation energies by 1.5% of their mean and the barriers by 5% of theirs. In narrower gaps those were 1.3%, 7% and 27%, the last mostly in a few cases. Cross-sections typically moved under twofold, but at worst by over 10⁵ (in Ge). By the later, fuller set of those repeats, about one in nine distances between the minima, and one in seven Huang–Rhys factors, moved by 10% or more. Searching 26 crossings in all coordinates changed their barriers by about 20% of their mean, and lowered 5 by over 0.1 eV. In a small cell, VASP's HSE06 repeated 172 sums of the two relaxation energies to 0.3% of their mean in the wider gaps, and to 0.5% in the narrower. In one more it ended in another electronic state, and was 55% higher. A barrier that rests on an extended curve is rough. Searching 47 defects again, with three times the random moves, found a state that was over 0.1 eV lower at 5 of their 154 stable charges (3%), all in oxides.", "definitions": "Q is the mass-weighted distance along the straight line from the higher charge's minimum (x = 0) to the lower's (x = 1). A charge's relaxation energy is its energy at the other's structure above its own minimum. Its phonon energy is from the cell's curvature along Q about that minimum, and its Huang–Rhys factor counts the phonons in its relaxation. A barrier on the curves is the least classical energy at which the two states meet, with the carrier at its band's edge. Tunnelling or a crossing off the line can make a real activation energy far lower, and a repulsive centre's field adds to it. Marcus's is (released − λ)²/4λ, for the mean relaxation energy λ, where the two are within twofold. A capture is inverted if it releases more than the final charge's relaxation energy. Light's energies are vertical ones, between the level and that band's edge. They're given where they lie in the gap and both charges keep the carrier on the defect, and don't show that it glows. A width is at half height, for a Gaussian. It takes one vibration along the line for all those in the cell, and so is narrower than they would give wherever soft and stiff ones both take part. A cross-section is for direct capture by many phonons alone, into one final structure, and is the coefficient over √(3kT/m), with the density-of-states mass. It leaves out capture through excited or hydrogen-like states, other vibrations, Auger capture and light, so a real one can be far larger. The carrier is taken to be in its band, though many oxides trap holes by themselves. A host's atom between the sites, with an empty site beside it, has sometimes just swung aside by about 1 Å, with its bonds whole. A small v is a vacancy.", "band_gap_eV": {"HSE06": 5.77, "DD-r²SCAN": 6.95, "HISS": 6.62, "r²SCAN": 4.99}, "level_above_valence_band_eV": {"HSE06": 2.7, "DD-r²SCAN": 2.97, "HISS": 2.81, "r²SCAN": 2.37}, "distance_between_the_minima_u½Å": {"HSE06": 1.05, "DD-r²SCAN": 1.02, "HISS": 1.03, "r²SCAN": 1.05}, "longest_move_of_an_atom_Å": {"HSE06": 0.11, "DD-r²SCAN": 0.11, "HISS": 0.11, "r²SCAN": 0.1}, "part_of_each_relaxation_energy_from_ions_beyond_the_cell_eV": 0.21, "states": [{"charge": 0, "net_spin_μB": 1, "structure_in_HSE06": "One V lies on a 4-fold site of Si, with 4 N at 1.83 to 1.87 Å.", "relaxation_energy_eV": {"HSE06": 0.79, "DD-r²SCAN": 0.83, "HISS": 0.87, "r²SCAN": 0.72}, "phonon_energy_meV": {"HSE06": 68, "DD-r²SCAN": 73, "HISS": 75, "r²SCAN": 64}, "Huang_Rhys_factor": {"HSE06": 10.0, "DD-r²SCAN": 10.0, "HISS": 11.0, "r²SCAN": 9.7}}, {"charge": -1, "net_spin_μB": 2, "structure_in_HSE06": "One V lies on a 4-fold site of Si, with 4 N at 1.88 to 1.94 Å.", "relaxation_energy_eV": {"HSE06": 0.8, "DD-r²SCAN": 0.85, "HISS": 0.89, "r²SCAN": 0.73}, "phonon_energy_meV": {"HSE06": 66, "DD-r²SCAN": 71, "HISS": 72, "r²SCAN": 63}, "Huang_Rhys_factor": {"HSE06": 11.0, "DD-r²SCAN": 11.0, "HISS": 11.0, "r²SCAN": 10.0}}], "electron_capture": {"reaction": "V_Si(0) + e⁻ → V_Si(-1)", "centre": "neutral", "energy_released_eV": {"HSE06": 3.07, "DD-r²SCAN": 3.99, "HISS": 3.82, "r²SCAN": 2.62}, "barrier_on_the_curves_eV": {"DD-r²SCAN": "over 2.5", "HISS": "over 2.5"}, "Marcus's_barrier_eV": {"HSE06": 1.62, "DD-r²SCAN": "over 2.5", "HISS": 2.45, "r²SCAN": 1.23}, "emitted_light_eV": {"HSE06": 2.27, "DD-r²SCAN": 3.14, "HISS": 2.93, "r²SCAN": 1.88}, "its_width_at_0_K_eV": {"HSE06": 0.61, "DD-r²SCAN": 0.64, "HISS": 0.66, "r²SCAN": 0.58}, "absorbed_light_that_frees_the_carrier_eV": {"HSE06": 3.86, "DD-r²SCAN": 4.82, "HISS": 4.69, "r²SCAN": 3.34}, "doubts_on_the_cross_section": "In HSE06 the capture releases over three times its relaxation energy, where one vibration gives far too little, and other routes usually take over. The coupling along the line is very weak, as it is where symmetry forbids it, so other vibrations, or a band just past the edge, may carry the capture.", "direct_multiphonon_cross_section_at_300_K_cm²": {"HSE06": "under 1e-24", "DD-r²SCAN": "under 1e-24", "HISS": "under 1e-24", "r²SCAN": "under 1e-24"}, "in_HSE06": {"coupling_eV_per_u½Å": 0.0005, "coupling_taken_at": "V_Si(-1)", "Sommerfeld_factor_at_300_K": 1.0}}, "hole_capture": {"reaction": "V_Si(-1) + h⁺ → V_Si(0)", "centre": "attractive", "energy_released_eV": {"HSE06": 2.7, "DD-r²SCAN": 2.97, "HISS": 2.81, "r²SCAN": 2.37}, "barrier_rests_on_an_extended_curve_in": "r²SCAN", "Marcus's_barrier_eV": {"HSE06": 1.14, "DD-r²SCAN": 1.34, "HISS": 1.05, "r²SCAN": 0.93}, "emitted_light_eV": {"HSE06": 1.91, "DD-r²SCAN": 2.13, "HISS": 1.93, "r²SCAN": 1.65}, "its_width_at_0_K_eV": {"HSE06": 0.6, "DD-r²SCAN": 0.62, "HISS": 0.64, "r²SCAN": 0.57}, "absorbed_light_that_frees_the_carrier_eV": {"HSE06": 3.5, "DD-r²SCAN": 3.81, "HISS": 3.69, "r²SCAN": 3.1}, "doubts_on_the_cross_section": "In HSE06 the capture releases over three times its relaxation energy, where one vibration gives far too little, and other routes usually take over. With the coupling at V_Si(-1) instead, HSE06 gives 1.2e-23 cm². An attractive centre often captures much faster through its hydrogen-like states.", "direct_multiphonon_cross_section_at_300_K_cm²": {"HSE06": 1.2e-21, "DD-r²SCAN": 1e-22, "HISS": 2.7e-21, "r²SCAN": 1.6e-20}, "its_range_among_the_hybrids_in_decades": 1.4, "in_HSE06": {"coupling_eV_per_u½Å": 0.01, "coupling_taken_at": "V_Si(0)", "Sommerfeld_factor_at_300_K": 21.0, "coefficient_at_300_K_cm³_per_s": 1.4e-14, "cross_section_cm²": {"150 K": 1.2e-21, "450 K": 2.5e-21}, "its_activation_energy_near_300_K_eV": 0.03}}, "agreement_between_methods": {"the_level_lies": {"in the gap's lower half": "HSE06, DD-r²SCAN, HISS and r²SCAN"}, "the_lower_barrier_on_the_curves_is": {"the hole's": "HSE06, DD-r²SCAN, HISS and r²SCAN"}, "the_electron's_capture_is": {"inverted": "HSE06, DD-r²SCAN, HISS and r²SCAN"}, "the_hole's_capture_is": {"inverted": "HSE06, DD-r²SCAN, HISS and r²SCAN"}, "range_of_λ_among_the_hybrids_as_percent_of_its_mean": 10}, "atoms_in_HSE06": {"orbital_that_takes_the_carrier": "By Löwdin's projections at x = 0.5 and one k-point, which can make like atoms differ, it has 74% on V1 (mostly d), 6% on N2 (mostly p) and 6% on N3 (mostly p), and 0% on the half of the atoms that is furthest from the defect.", "bonds_and_near_distances_that_change_most_Å_from_0_to_-1": ["N3–V1 1.837 → 1.926", "N2–V1 1.836 → 1.926", "N4–V1 1.866 → 1.937", "N3–Si2 1.723 → 1.674", "N2–Si1 1.723 → 1.674", "N1–V1 1.834 → 1.879"], "columns": "atom | place at x = 0, in Å from the defect's middle | move to x = 1, in Å | moments at x = 0 and 1, in μB | Bader charges likewise", "nearest_atoms": ["V1 | 0.00 0.00 0.00 | 0.07 -0.01 0.00 | 0.92 1.73 | 1.99 1.78", "N1 | 1.43 -1.16 0.00 | 0.07 -0.08 0.00 | 0.00 0.02 | -2.07 -2.20", "N2 | -0.06 0.94 -1.58 | -0.02 0.05 -0.06 | 0.00 0.04 | -2.09 -2.24", "N3 | -0.06 0.94 1.58 | -0.02 0.05 0.06 | 0.00 0.04 | -2.09 -2.24", "N4 | -1.51 -1.10 0.00 | 0.00 -0.04 0.00 | 0.03 0.04 | -2.13 -2.22", "Si1 | -0.25 2.65 -1.48 | 0.00 0.00 -0.01 | 0.01 0.01 | 3.19 3.19", "Si2 | -0.25 2.65 1.48 | 0.00 0.00 0.01 | 0.01 0.01 | 3.19 3.19"]}, "curves_in_HSE06": {"columns": "x | Q in u½Å | the cell's energy in eV above its own minimum, of V_Si(0) | of V_Si(-1). Brackets mark a point that the curve leaves out, as one charge's electrons are changing their state there or before it, and a dash one that wasn't obtained.", "points": ["-1.97 | -2.08 | 2.609 | 5.485", "-1.47 | -1.54 | 1.408 | 3.750", "-0.97 | -1.02 | 0.608 | 2.380", "-0.48 | -0.51 | 0.146 | 1.326", "0.00 | 0.00 | 0.000 | 0.596", "0.25 | 0.26 | 0.038 | 0.333", "0.50 | 0.53 | 0.150 | 0.147", "0.75 | 0.79 | 0.333 | 0.036", "1.49 | 1.57 | 1.268 | 0.136", "2.03 | 2.13 | 2.294 | 0.593", "2.59 | 2.72 | 3.640 | 1.392", "3.19 | 3.35 | (5.086) | 2.591"]}, "host_crystal": {"primitive_cell_Å": ["0.0000 0.0000 -2.9061", "3.8027 -6.5865 0.0000", "-7.6055 0.0000 0.0000"], "supercell_matrix": [[0, 2, 1], [0, 1, -1], [-4, -1, 0]], "nearest_image_Å": 13.2, "means_over_directions_in_r²SCAN": {"optical_permittivity": 4.02, "static_permittivity": 7.75, "mean_longitudinal_optical_phonon_meV": 130}, "masses_of_one_band_and_valley_in_HSE06": {"electron": {"density_of_states": 0.71, "harmonic_mean": 0.47}, "hole": {"density_of_states": 1.0, "harmonic_mean": 0.96}}}, "run_times": ["HSE06 relaxation and search for lower electronic states in our DFT code, 3 runs (168 atoms): 22 to 27 s each on one H200.", "HSE06 in our DFT code: both charges' relaxations, the points of both curves, and the searches for lower electronic states (168 atoms): 171 s on one H200.", "HSE06 relaxation of the perfect supercell, and band edges in the primitive cell, in our DFT code (168 atoms): 27 s on one H200.", "HSE06 electron–phonon couplings with the band edges in our DFT code (168 atoms): 118 s on one H200.", "DD-r²SCAN in our DFT code: both charges' relaxations, the points of both curves, and the searches for lower electronic states (168 atoms): 219 s on one H200.", "DD-r²SCAN relaxation of the perfect supercell, and band edges in the primitive cell, in our DFT code (168 atoms): 17 s on one H200.", "HISS in our DFT code: both charges' relaxations, the points of both curves, and the searches for lower electronic states (168 atoms): 238 s on one H200.", "HISS relaxation of the perfect supercell, and band edges in the primitive cell, in our DFT code (168 atoms): 37 s on one H200.", "r²SCAN in our DFT code: both charges' relaxations, the points of both curves, and the searches for lower electronic states (168 atoms): 560 s on 32 vCPUs (AMD EPYC).", "r²SCAN relaxation of the perfect supercell, and band edges in the primitive cell, in our DFT code (168 atoms): 12 s on 32 vCPUs (AMD EPYC)."]}